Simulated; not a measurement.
{"formula": "Eu2Be2GeO7", "space_group": "P-42_1m", "property": "altermagnetism and spin splitting", "method": {"name": "r²SCAN", "program": "dft", "known_error": "Its classing of a given order agreed with a second analysis for all 137 antiferromagnets in our tests, and r²SCAN overstated the largest splitting by 40% in the one metal that we set against photoemission (Yang et al., arXiv:2405.12575)."}, "notes": ["These values belong to the calculated collinear order, which may well not be the real one, and another order would have others.", "The remaining notes are on the crystal's structure and ground state.", "r²SCAN puts Eu's filled 4f levels too high, which narrows the gap of a compound of divalent Eu or closes it, and its volume can be 5% too small. It also binds trivalent Eu too weakly, by about 0.6 eV for each Eu atom beyond its usual error, in our test against measurement.", "Beside the open 4f shell of trivalent Ce, Eu or Yb, the gap in r²SCAN usually opens at the 4f levels, and was 4 to 8 times too narrow in our tests on five oxides.", "r²SCAN can choose the wrong magnetic order, or give one to a crystal that really has none."], "caution": "Some of these results are doubtful; see the notes after them.", "values": {"is_altermagnet": true, "largest_spin_moment_within_a_sphere_μB": 5.96, "wave_type": "d", "mean_splitting_in_the_top_1_eV_of_filled_states_eV": 0.01, "mean_splitting_in_the_bottom_1_eV_of_empty_states_eV": 0.004, "largest_splitting_in_those_filled_states_eV": 0.083, "is_clearly_below_other_sorts_of_order": false, "best_other_order_less_best_altermagnet_meV_per_magnetic_atom": -0.3}, "structure": {"cell": {"a": 7.495, "c": 4.851}, "sites": [["Eu", "4e", 0.1599, 0.6599, 0.4999], ["Be", "4e", 0.3651, 0.8651, 0.0446], ["Ge", "2a", 0, 0, 0], ["O", "2c", 0, 0.5, 0.8225], ["O", "4e", 0.3578, 0.8578, 0.7187], ["O", "8f", 0.0785, 0.173, 0.7918]], "relaxed_in": "r²SCAN", "starting_structure": "a guess, made by putting other elements into another crystal's structure, and relaxing or resizing it with learned potentials"}, "ground_state": {"method": "r²SCAN", "program": "dft", "energy_above_hull_meV_per_atom": 0, "magnetic_order": "antiferromagnetic", "kind_of_order_is_decided_in_this_method": false}, "notes_on_the_results": {"notes": ["In the calculated order, spins are opposed in all of the Eu–Eu pairs at 3.39 Å and in half at 3.98 Å. The real crystal's pattern can be another.", "It is an altermagnet, of d-wave type. No translation or inversion takes one spin's atoms to the other's, but a twofold rotation does. So the two spins' bands are split, with a sign that changes across two surfaces through Γ. Of the orders that were searched, the best that isn't an altermagnet lies within 1 meV per Eu of it, which is too close to rank. That compares the best order of each sort on the structure and k-points of the search's rougher runs, and so leaves out what each gains by relaxing. An order that alternates from cell to cell is no altermagnet. For each of the 7 distinct ways to double the cell, the one that is most like this order was also run, with no atom moved from this order's own relaxed structure. The lowest of those, which alternates across the (001) planes, lies within 1 meV per Eu of it, which is too close to rank. The energy that is given for the best other order counts the lowest of the doubled cells too.", "The splittings leave out spin–orbit coupling, and are between each band and the same band of the other spin at its k-point. A mean splitting is over a mesh of 251 k-points that is skewed to keep off the planes where symmetry allows no splitting. The largest splitting found in the top 1 eV of the filled states is 0.083 eV, between −0.67 and −0.59 eV from the valence top, at a point near k = (0.24, 0.22, 0.27). Bands are paired in order of energy, which understates a splitting where they cross. Here k is in the reciprocal axes of the conventional cell.", "The remaining notes are on the crystal's structure and ground state.", "Its Eu has a moment of about 6 μB, which marks it as trivalent, or nearly so. The real trivalent ion has no moment in its ground state, since its orbital moment, which is left out here, cancels its spin. r²SCAN also puts its one empty majority-spin 4f level at or just above the Fermi level, which closes any real gap or makes it far too narrow.", "The magnetic order is undecided, since the lowest states are too close to rank with confidence.", "The gap depends on the order: in r²SCAN and on the same k-points, another state, with a net moment of 6.0 μB per formula unit, has a gap that is 0.06 eV narrower.", "In its magnetic order, a distortion shifts atoms by up to 0.01 Å, which is averaged out in the structure that is given."]}, "run_times": {"this_property": ["r²SCAN single point with band energies (24 atoms, 160 k-points, bands at 125 k-points, spin-polarised): 2.4 min on 16 vCPUs (Intel Xeon).", "r²SCAN single point, 8 runs (spin-polarised): from 47 s (24 atoms, 64 k-points) to 1.7 min (48 atoms, 32 k-points) on 16 vCPUs (Intel Xeon), summing to 8.6 min.", "Together these used 2.9 vCPU-hours."]}}